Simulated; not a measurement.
{"formula": "Cs2Au3H6", "space_group": "C2/m", "property": "optical response and colour of a metal", "method": {"name": "r²SCAN", "program": "dft", "known_error": "In our tests on 21 metals, its reflectance near 633 nm missed the measured one by 4 percentage points in the median, but by 19 to 28 in copper, TiN and AuAl₂, and in an earlier test by 38 in VN."}, "notes": ["The spectrum is that of independent particles, without local fields or spin–orbit coupling. The free electrons' damping isn't calculated, but taken as 0.1 eV. The transitions between bands are smeared by 0.1 eV, and their lifetimes, which would smooth peaks and dips, are left out.", "A reflectance is a flat surface's at normal incidence, and the colour is that of its mirror reflection in daylight. They and ε are means over polarisations. The film is free-standing and has that mean ε, and the sunlight is AM1.5G. The sphere is far smaller than the wavelength, and a value for a range is a mean over photon energy. The dip is the lowest clear local minimum from 390 to 750 nm, and its place is only rough.", "The lowest plasmon is taken as the first energy at which ε₁ rises through zero with an ε₂ under 2, or under 5 if that zero is sharp. The strongest peak of energy loss can lie far higher."], "caution": "Some of these results are doubtful; see the notes after them.", "structure": {"cell": {"a": 12.226, "b": 4.929, "c": 7.97, "beta": 105.43}, "sites": [["Cs", "4i", 0.3166, 0, 0.2682], ["Au", "2a", 0, 0, 0], ["Au", "4i", 0.4222, 0, 0.8437], ["H", "4i", 0.0107, 0, 0.46], ["H", "4i", 0.1083, 0, 0.9153], ["H", "4i", 0.3278, 0, 0.6522]], "relaxed_in": "r²SCAN", "starting_structure": "a calculated one from the Alexandria database"}, "values": {"unscreened_plasma_energy_of_free_electrons_eV": 2.32, "least_unscreened_plasma_energy_over_polarisations_eV": 0.25, "polarisation_of_plasmon_and_onset": "in the direction in which the crystal conducts best", "lowest_plasmon_eV": 1.47, "interband_onset_eV": 1.54, "width_of_clear_window_above_plasmon_eV": 0.06, "reflectance_percent": {"450 nm": 21, "550 nm": 13, "633 nm": 16, "650 nm": 16}, "permittivity_at_633_nm": {"ε1": 3.4, "ε2": 1.0}, "dip_in_reflectance": {"wavelength_nm": 550, "reflectance_percent": 13}, "interband_ε2": {"0.5 eV": 0.0, "0.75 eV": 0.0, "1 eV": 0.0, "1.25 eV": 0.0, "1.5 eV": 0.18, "2 eV": 0.88, "3 eV": 2.8, "5 eV": 2.9}, "colour_CIELAB": {"L*": 44, "a*": 10, "b*": -14, "C*": 17}, "sunlight_absorbed_by_an_opaque_piece_percent": 76, "daylight_through_a_10_nm_film_percent": 89, "width_of_hyperbolic_range_eV": 1.14, "absorption_of_a_small_sphere_in_water_um2_per_um3": {"400 to 700 nm": 7.0, "700 to 1350 nm": 9.9}, "mean_interband_ε2_from_800_to_2500_nm": 0.02}, "ground_state": {"method": "r²SCAN", "program": "dft", "energy_above_hull_meV_per_atom": 48, "magnetic_order": "none"}, "notes_on_the_results": {"notes": ["The free electrons' plasma energy is 2.32 eV (4.0 along b, 0.4 nearly perpendicular to the ab plane and 0.3 at 8° from a). The plasmon is given for light polarised in the direction in which the crystal conducts best. With the transitions between bands, the lowest plasmon lies at 1.47 eV, where that polarisation's ε₁ rises through zero and ε₂, with the free electrons' part, is 0.77.", "Up to 8 eV, the mean ε₂ of the transitions between bands has local peaks of 1.3 at 1.8 eV, 3.2 at 2.9 eV, 4.9 at 4.2 eV and 3.9 at 5.4 eV. For light polarised in the direction in which the crystal conducts best, the ε₂ of the transitions between bands first reaches 1 at 1.54 eV. It stays under 1 from the plasmon up to 1.54 eV, which is a clear window of 0.06 eV, less than the transitions are smeared by.", "At 633 nm, depending on the polarisation, the reflectance runs from 12 to 19%, a contrast of 7 points.", "Between 0.5 and 5 eV, a small sphere of it in water absorbs with its most prominent peak at 1.29 eV, where its cross-section for each volume is 62 μm² per μm³ and ε is −3.5 + 0.74i for the polarisation that absorbs most. The sphere's plasmon needs ε₁ near −3.5 and a small ε₂.", "From 0.3 eV, the lowest energy that is looked at, to 1.44 eV the crystal is hyperbolic: ε₁ is negative for one polarisation and positive for another, and in both larger in size than ε₂. The loss matters least at 0.96 eV, where ε is −12 + 1.8i along b and 3.9 + 0.01i at 34° from a. Its upper end is set by the negative ε₁, and just beyond it ε is −0.49 + 0.67i along b.", "r²SCAN puts the filled d bands of Au too high, so any transitions from them begin too low, in a true metal by some tenths of an eV. Its free electrons move almost only along one direction. Such a metal often opens a gap by a Peierls distortion, which needs a larger cell or less symmetry than the relaxation allows.", "The remaining notes are on the crystal's structure and ground state.", "The crystal's relaxation began in space group C2/c with 22 atoms in the primitive cell, and ended within 0.03 Å of the higher symmetry of space group C2/m."]}, "run_times": {"this_property": ["r²SCAN single point with independent-particle optics (11 atoms, 288 k-points, 107 bands, k·p interpolation between the k-points): 42 s on 16 vCPUs (Intel Xeon)."]}}